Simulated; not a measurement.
{"formula": "Ti2CoIn", "space_group": "P4/mmm", "property": "magnetic ground state among collinear orders", "method": {"name": "r²SCAN", "program": "dft", "known_error": "On metals of V to Ni other than oxides and halides in our tests, it told rightly whether a magnet has a net moment or is an antiferromagnet in 82 of 96, made strong magnets' net moments 14% too large on average, and gave moments to 13 of 22 that have no magnetic order. Its competing phases and elements may have used any of our builds. Put on one zero, their energies agreed within 0.13 meV per atom in nine of ten, but about one magnetic run in fifty ended in another state."}, "notes": ["The moments are spins alone, and a site's is that within a sphere whose radius is about 0.4 of its atom's shortest bond.", "r²SCAN puts the magnetic metals Cr, Fe and Co too low in energy beside many of their compounds, so one that has been made can seem unstable, most of all where that element is among its competing phases.", "Plain r²SCAN's moments in the antiferromagnetic metals that we tested were about right where the measured ones are large, but 1 to 2 μB too high where those are about 2 μB or less. Plain r²SCAN also gives moments, small or large, to many metals that have no magnetic order."], "caution": "Some of these results are doubtful; see the notes after them.", "values": {"magnetic_order": "antiferromagnetic", "kind_of_order_is_decided_in_this_method": true, "net_moment_μB_per_formula_unit": 0.0, "site_moments_μB": {"Ti": [0.58, -0.58], "Co": [1.69, -1.69]}, "list_of_orders": [{"order": "the ground state's order (spins opposed in none of the Co–Co pairs at 3.19 Å and all at 6.45 Å)", "energy_meV_per_magnetic_atom": -51}, {"order": "parallel spins", "energy_meV_per_magnetic_atom": 0}, {"order": "spins opposed in half of the Co–Co pairs at 3.19 Å and none at 6.45 Å", "energy_meV_per_magnetic_atom": 9.6}, {"order": "spins opposed in all of the Co–Co pairs at 3.19 Å and all at 6.45 Å", "energy_meV_per_magnetic_atom": 13.0}]}, "structure": {"cell": {"a": 3.19, "c": 6.449}, "sites": [["Ti", "2g", 0, 0, 0.2103], ["Co", "1c", 0.5, 0.5, 0], ["In", "1d", 0.5, 0.5, 0.5]], "relaxed_in": "r²SCAN", "starting_structure": "a calculated one from the Alexandria database"}, "ground_state": {"method": "r²SCAN", "program": "dft", "energy_above_hull_meV_per_atom": 63}, "notes_on_the_results": {"notes": ["By their coarse meshes of k-points, the list's energies can be several meV off.", "The crystal's relaxation moved far from the starting structure.", "Spins are parallel out to 6.38 Å, and opposed in all of the Co–Co pairs at 6.45 Å and in none at 7.13 Å. The spins form alternating (001) layers, 6.4 Å apart.", "This is the lowest state found from 18 collinear starts. The list's distances and energies, per Co, are from rougher runs with fewer k-points, on one structure close to the final one. With the two compared states relaxed and with the full k-points, this state lies 25 meV per Co below parallel spins. The list leaves out further states, from +23 up."]}}